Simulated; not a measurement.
{"formula": "C2H18MgN2O12S2", "space_group": "P-1", "property": "relaxed structure and formation energy", "method": {"name": "r²SCAN+rVV10", "program": "dft", "known_error": "On molecular and organic crystals with hydrogen in our tests, none with a Hubbard U, it put 14 formation energies 0.1 eV per atom below their measured enthalpies, and made volumes 5% too small, on average. Its competing phases and elements may have used any of our builds. Put on one zero, their energies agreed within 0.13 meV per atom in nine of ten, but about one magnetic run in fifty ended in another state."}, "notes": ["The hull is built from a list of measured and predicted phases of these elements, in the same method. Most of those were relaxed by a learned potential and then loosely by DFT, which in a few left the potential's cell as it was.", "The formation energy leaves out zero-point energy, which matters with so much hydrogen, and in our tests those of compounds rich in N–H bonds lay 0.06 to 0.19 eV per atom below their measured enthalpies.", "The cohesive energy is relative to free atoms, and not to free molecules.", "An organic compound can lie far above the hull and still keep, since its bonds change only over high barriers.", "The groups are judged by their atoms' distances, and leave out bonds to metals.", "A label such as H1 counts that element's sites, in the structure's order.", "Our list of phases has no other structure of this formula, so none was compared.", "In a crystal of molecules, the gap in r²SCAN+rVV10 was typically 35 to 45% narrower than by G₀W₀ in our tests."], "values": {"formation_energy_eV_per_atom": -1.07, "energy_above_hull_meV_per_atom": 41, "cohesive_energy_eV_per_atom": 4.02, "band_gap_eV": 6.21, "gap_is_direct": false, "least_direct_gap_eV": 6.31, "density_g_per_cm3": 1.91, "volume_Å3_per_atom": 8.22, "magnetic_order": "none", "covalent_groups_of_non_metals_per_formula_unit": {"C2H10N2": 1, "H2O": 4, "SO4": 2}, "dimensions_of_bonding": 0, "is_polar": false, "nearest_neighbours_Å": {"H–O": 0.98, "N–H": 1.03, "H–C": 1.09, "S–O": 1.47, "Mg–O": 2.07}, "neighbours": {"N": "3 H (1 at 1.03 and 2 at 1.04 Å) and 1 C at 1.48 Å", "H1, H2 and H7": "1 O at 0.98 Å, facing 1 O at 1.72 to 1.75 Å (O–H···O 165 to 176°)", "H3 and H8": "1 N at 1.03 to 1.04 Å, facing 1 O at 1.79 to 1.94 Å (N–H···O 147 to 168°)", "H4": "1 O at 0.98 Å, facing 1 O at 1.86 Å (O–H···O 158°)", "H5": "1 N at 1.04 Å, facing 1 O at 1.74 Å (N–H···O 173°)", "H6 and H9": "1 C at 1.09 Å", "Mg": "6 O at 2.07 Å [MgO₆ octahedron, angles 87 to 93°]", "C": "2 H at 1.09 Å (109° apart), 1 N at 1.48 Å and 1 C at 1.51 Å (N–C–C 109°)", "S": "4 O (1 at 1.47, 2 at 1.48 and 1 at 1.49 Å)", "O1, O5 and O6": "1 S at 1.47 to 1.48 Å", "O2 and O4": "2 H at 0.98 Å (104 to 105° apart) and 1 Mg at 2.07 Å", "O3": "1 S at 1.49 Å and 1 Mg at 2.07 Å"}, "lowest_mixture_of_other_formulas": [{"formula": "H2O", "space_group": "R-3", "share_of_atoms": 0.405, "formation_energy_eV_per_atom": -1.067, "structure_is_from": "the Materials Project"}, {"formula": "(NH4)2SO4", "space_group": "Pna2_1", "share_of_atoms": 0.405, "formation_energy_eV_per_atom": -0.92, "structure_is_from": "the Materials Project"}, {"formula": "MgCO3", "space_group": "R-3c", "share_of_atoms": 0.135, "formation_energy_eV_per_atom": -2.26, "structure_is_from": "the Materials Project"}, {"formula": "C", "share_of_atoms": 0.027}, {"formula": "S", "share_of_atoms": 0.027}], "energy_above_that_mixture_meV_per_atom": 41}, "measured": ["Measured at an unlisted temperature: a = 6.785 Å, b = 7.072 Å, c = 7.222 Å, α = 74.91°, β = 72.38° and γ = 79.56° (Rekik et al., Acta Crystallographica E, 2009; COD 2223962). The relaxed volume is 4.0% smaller. In the measured cell, the relaxed fractional coordinates put every atom but H within 0.11 Å of its measured place, and every H within 0.26 Å. A measured place of H is often rough, above all where it was found with X-rays, which hardly see H and put it too near the atom that it is bonded to.", "Measured: volume 8.56 Å³/atom (293 K, diffraction)."], "structure": {"cell": {"a": 6.748, "b": 6.918, "c": 7.157, "alpha": 75.53, "beta": 71.14, "gamma": 79.52}, "sites": [["N", "2i", 0.3133, 0.4935, 0.7592], ["H", "2i", 0.0446, 0.7504, 0.345], ["H", "2i", 0.1723, 0.6252, 0.1824], ["H", "2i", 0.1925, 0.5927, 0.7177], ["H", "2i", 0.2465, 0.9602, 0.6251], ["H", "2i", 0.2497, 0.3762, 0.8732], ["H", "2i", 0.3667, 0.3297, 0.5351], ["H", "2i", 0.403, 0.9492, 0.7447], ["H", "2i", 0.3972, 0.5653, 0.8134], ["H", "2i", 0.4186, 0.6898, 0.3678], ["Mg", "1a", 0, 0, 0], ["C", "2i", 0.4565, 0.4136, 0.5836], ["S", "2i", 0.2078, 0.2177, 0.2521], ["O", "2i", -0.0016, 0.7373, 0.6018], ["O", "2i", 0.0755, 0.7476, 0.2019], ["O", "2i", 0.1708, 0.1747, 0.0724], ["O", "2i", 0.2557, 0.9328, 0.7631], ["O", "2i", 0.3282, 0.3944, 0.1804], ["O", "2i", 0.329, 0.0431, 0.3465]], "relaxed_in": "r²SCAN+rVV10", "before_relaxation": {"source": "a measured one from the Crystallography Open Database", "space_group": "P-1", "cell": {"a": 6.785, "b": 7.072, "c": 7.222, "alpha": 74.91, "beta": 72.38, "gamma": 79.56}, "sites": [["N", "2i", 0.3262, 0.4926, 0.7575], ["H", "2i", 0.045, 0.762, 0.329], ["H", "2i", 0.156, 0.645, 0.193], ["H", "2i", 0.2274, 0.5855, 0.7248], ["H", "2i", 0.255, 0.958, 0.645], ["H", "2i", 0.2677, 0.3946, 0.8518], ["H", "2i", 0.3622, 0.3594, 0.5309], ["H", "2i", 0.378, 0.944, 0.773], ["H", "2i", 0.4085, 0.5436, 0.8026], ["H", "2i", 0.4418, 0.6854, 0.3852], ["Mg", "1a", 0, 0, 0], ["C", "2i", 0.4508, 0.4166, 0.5799], ["S", "2i", 0.1988, 0.2231, 0.2507], ["O", "2i", 0.0021, 0.735, 0.6079], ["O", "2i", 0.0843, 0.7584, 0.2036], ["O", "2i", 0.1602, 0.1817, 0.0741], ["O", "2i", 0.2566, 0.9397, 0.7689], ["O", "2i", 0.3142, 0.3975, 0.1783], ["O", "2i", 0.322, 0.0558, 0.3453]]}}, "notes_on_the_results": {"notes": ["DFT reaches this structure both by itself and after a learned potential has taken the relaxation's first steps. No distortion of lower symmetry was looked for, except any that an order of spins or orbitals brings, so the crystal may be unstable against one.", "Through its 6 O, Mg shares corners with 2 S. Through its 4 O, S shares a corner with 1 Mg. That count leaves out N and C.", "The strongest bonds, judged by their lengths, form separate MgH₈S₂O₁₂ and C₂H₁₀N₂ groups, and the shortest contact between those is H–O at 1.72 Å. That joins two of one kind of part, and not parts of different kinds. Between atoms other than H it is O–O at 2.68 Å.", "The formation energy is relative to N₂ molecules, H₂ molecules, hcp Mg, graphite, orthorhombic S₈ and O₂ molecules.", "The relaxed crystal is itself among the listed phases, and the Materials Project or the COD lists a sample in its space group.", "No moments survive from a start with parallel spins.", "The band gap is indirect, from the zone-boundary point k = (0.5, 0.5, 0.5) to Γ. The least direct gap lies at Γ. Here k is in the reciprocal axes of the conventional cell."]}, "run_times": {"relaxation_and_ground_state": ["The learned potential PET-MAD, first guess at the structure, which DFT may not use (37 atoms): 21 s on 4 vCPUs (AMD EPYC).", "r²SCAN+rVV10 single point, 2 runs (37 atoms, 36 k-points, spin-polarised): 7 to 9 s each on 16 vCPUs (AMD EPYC).", "r²SCAN+rVV10 relaxation (37 atoms, 36 k-points, 10 steps): 17 s on 16 vCPUs (AMD EPYC).", "r²SCAN+rVV10 relaxation, 2 runs (37 atoms, 3×3×3 k-mesh): 24 s (3 steps) and 33 s (8 steps) on 4 vCPUs (Intel Xeon).", "r²SCAN+rVV10 relaxation (37 atoms, 150 k-points, 2 steps): 3 s on one H100 GPU.", "r²SCAN+rVV10 single point with band energies, 2 runs (37 atoms, 36 k-points): 5 s (bands at 29 k-points) and 14 s (bands at 124 k-points) on 16 vCPUs (AMD EPYC).", "Together these used 19 vCPU-minutes and 3 s of an H100."]}}